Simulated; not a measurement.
{"formula": "TmAuSn", "space_group": "F-43m", "property": "orbital make-up of the electronic states", "method": {"name": "r²SCAN, with Löwdin's projections of the states", "program": "our DFT code", "known_error": "In our tests on 61 crystals, our DFT code and VASP agreed within 0.05 eV on a centre and 1 point on a share nine times in ten, but another choice of orbitals often changes a share by 10 to 60% of itself, and typically moves a centre by 0.1 eV, or by 0.3 for an early metal's d and 0.7 for a metal's p."}, "notes": ["Our DFT code projects the states on free atoms' orbitals, made orthogonal by Löwdin's method, and our own script averages over energy, so counts and shares are approximate.", "A shell's centre is the mean energy of the middle 80% of its filled states, over all its element's atoms, and its marks are the means around their 10% and 90% points. Its count includes its share of the bonds, so a formally empty shell has one too.", "Energies are from the valence-band top, and states are counted down to −12 eV, or −17 for Tm 5d, Sn 5s and Sn 5p. A shell may have gaps between its marks, so its centre is a mean and needn't be a level. Weight in a distant band can pull a mark far out, and the centre too.", "The shares of the highest filled and the lowest empty state are means over any states that are degenerate with them. Those within 0.3 eV can differ, since a flatter band nearby can outweigh that state.", "The rest of the states lies in shells that aren't named, such as most elements' outer s, or in no orbital, as between the atoms. Most metals' empty p shells aren't projected on, so their neighbours' counts and shares take in part of that weight.", "The d shell of Tm is wide enough to take in part of the neighbours' states, so its weight in the filled states can be too high.", "These states are calculated without spin–orbit coupling, which would split Au 5d and Sn 5p, and could mix or swap the make-up of the band edges.", "The remaining notes are on the crystal's structure and ground state.", "Tm is calculated as trivalent, with its 4f electrons held in the core, so their moment and levels are left out. Its PAW file is pslibrary's, regenerated with an added f projector that was set by agreement with VASP.", "In an intermetallic compound, boride, carbide or silicide of a transition metal, the gap in r²SCAN can be too wide as well as too narrow.", "With spin–orbit coupling a gap in r²SCAN is usually too narrow, so it needn't be nearer the real one than the gap without.", "The ground state's values with spin–orbit coupling are our DFT code's without it, plus the changes that VASP finds in r²SCAN, since our DFT code can't add it with our PAW files that hold 4f electrons in the core."], "structure": {"cell": {"a": 6.619}, "sites": [["Tm", "4a", 0, 0, 0], ["Au", "4c", 0.25, 0.25, 0.25], ["Sn", "4b", 0.5, 0.5, 0.5]], "relaxed_in": "r²SCAN", "starting_structure": "a measured one from the Crystallography Open Database"}, "values": {"filled_shells": {"Tm 5d": {"electrons_per_atom": 2.2, "centre_eV": -3.05, "lower_mark_eV": -7.3, "upper_mark_eV": -0.8}, "Au 5d": {"electrons_per_atom": 9.5, "centre_eV": -5.76, "lower_mark_eV": -6.3, "upper_mark_eV": -4.9}, "Sn 5s": {"electrons_per_atom": 1.4, "centre_eV": -7.9, "lower_mark_eV": -9.4, "upper_mark_eV": -3.7}, "Sn 5p": {"electrons_per_atom": 3.1, "centre_eV": -2.87, "lower_mark_eV": -6.2, "upper_mark_eV": -1.1}}, "shares_within_0.3_eV_of_the_valence_band_top_percent": {"Tm 5d": 70, "Sn 5p": 20, "Au 5d": 1, "the rest": 8}, "shares_within_0.3_eV_of_the_conduction_band_bottom_percent": {"Tm 5d": 54, "Sn 5p": 28, "Au 5d": 12, "the rest": 6}, "shares_of_the_highest_filled_state_percent": {"Tm 5d": 81, "Sn 5p": 10, "the rest": 9}, "shares_of_the_lowest_empty_state_percent": {"Tm 5d": 56, "Sn 5p": 28, "Au 5d": 13, "the rest": 3}}, "ground_state": {"method": "r²SCAN", "program": "our DFT code", "energy_above_hull_meV_per_atom": 0, "magnetic_order_without_4f_moments": "none"}, "run_times": {"this_property": ["Our DFT code, r²SCAN single point with density of states (3 atoms, 8×8×8 k-mesh, 15×15×15 k-mesh for the density of states): 11 s on 4 vCPUs (AMD EPYC)."]}}